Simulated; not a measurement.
{"formula": "Tl2PbZrTe4", "space_group": "C2/c", "property": "orbital make-up of the electronic states", "method": {"name": "r²SCAN+rVV10, with Löwdin's projections of the states", "program": "our DFT code", "known_error": "In our tests on 61 crystals, our DFT code and VASP agreed within 0.05 eV on a centre and 1 point on a share nine times in ten, but another choice of orbitals often changes a share by 10 to 60% of itself, and typically moves a centre by 0.1 eV, or by 0.3 for an early metal's d and 0.7 for a metal's p."}, "notes": ["Our DFT code projects the states on free atoms' orbitals, made orthogonal by Löwdin's method, and our own script averages over energy, so counts and shares are approximate.", "A shell's centre is the mean energy of the middle 80% of its filled states, over all its element's atoms, and its marks are the means around their 10% and 90% points. Its count includes its share of the bonds, so a formally empty shell has one too.", "Energies are from the valence-band top, and states are counted down to −17 eV. A shell may have gaps between its marks, so its centre is a mean and needn't be a level. Weight in a distant band can pull a mark far out, and the centre too.", "The shares of the highest filled and the lowest empty state are means over any states that are degenerate with them. Those within 0.3 eV can differ, since a flatter band nearby can outweigh that state.", "The rest of the states lies in shells that aren't named, such as most elements' outer s, or in no orbital, as between the atoms. Most metals' empty p shells aren't projected on, so their neighbours' counts and shares take in part of that weight.", "These states are calculated without spin–orbit coupling, which would split Pb 6p, Te 5p and Tl 6p, and could mix or swap the make-up of the band edges.", "The remaining notes are on the crystal's structure and ground state.", "The ground state's two gaps alone don't show whether spin–orbit coupling has inverted the bands.", "Without spin–orbit coupling, the gap in r²SCAN+rVV10 of a compound of Pb, Bi or Po can be far wider than the real one, as it is in PbTe and Bi₂Te₃.", "With spin–orbit coupling a gap in r²SCAN+rVV10 is usually too narrow, unless the bands are inverted, so it needn't be nearer the real one than the gap without."], "values": {"filled_shells": {"Tl 6s": {"electrons_per_atom": 1.9, "centre_eV": -5.57, "lower_mark_eV": -6.9, "upper_mark_eV": -1.8}, "Tl 6p": {"electrons_per_atom": 1.1, "centre_eV": null, "lower_mark_eV": null, "upper_mark_eV": -1.7}, "Pb 6s": {"electrons_per_atom": 1.9, "centre_eV": -8.21, "lower_mark_eV": -11.0, "upper_mark_eV": -2.6}, "Pb 6p": {"electrons_per_atom": 1.8, "centre_eV": null, "lower_mark_eV": null, "upper_mark_eV": -2.1}, "Zr 4d": {"electrons_per_atom": 2.7, "centre_eV": -3.05, "lower_mark_eV": null, "upper_mark_eV": -1.5}, "Te 5s": {"electrons_per_atom": 1.7, "centre_eV": -11.48, "lower_mark_eV": -12.3, "upper_mark_eV": -8.9}, "Te 5p": {"electrons_per_atom": 4.4, "centre_eV": -2.83, "lower_mark_eV": -5.2, "upper_mark_eV": -1.3}}, "shares_within_0.3_eV_of_the_valence_band_top_percent": {"Te 5p": 69, "Tl 6s": 20, "Zr 4d": 5, "Tl 6p": 2, "Pb 6p": 1, "Te 5s": 1, "the rest": 1}, "shares_within_0.3_eV_of_the_conduction_band_bottom_percent": {"Zr 4d": 75, "Te 5p": 9, "Tl 6p": 7, "Pb 6p": 4, "Te 5s": 1, "Tl 6s": 1, "the rest": 4}, "shares_of_the_highest_filled_state_percent": {"Te 5p": 74, "Tl 6s": 21, "Pb 6p": 2, "Te 5s": 1, "the rest": 1}, "shares_of_the_lowest_empty_state_percent": {"Zr 4d": 77, "Te 5p": 7, "Tl 6p": 7, "Pb 6p": 2, "Te 5s": 1, "the rest": 6}}, "structure": {"cell": {"a": 16.651, "b": 8.986, "c": 7.533, "beta": 108.89}, "sites": [["Tl", "8f", 0.2475, 0.1263, 0.2312], ["Pb", "4e", 0, 0.8777, 0.25], ["Zr", "4e", 0, 0.3744, 0.25], ["Te", "8f", 0.1044, 0.3936, 0.0026], ["Te", "8f", 0.1119, 0.1483, 0.4738]], "relaxed_in": "r²SCAN+rVV10", "starting_structure": "a guess, made by putting other elements into another crystal's structure, and relaxing or resizing it with learned potentials"}, "ground_state": {"method": "r²SCAN+rVV10", "program": "our DFT code", "energy_above_hull_meV_per_atom": 0, "magnetic_order": "none"}, "notes_on_the_results": {"notes": ["Part of Tl 6p lies far down, among the s bands, which pull its lower mark down to −11.7 eV, and can pull its centre too, which comes out at −4.77 eV, so neither is given as a value.", "Part of Pb 6p lies far down, among the s bands, which pull its lower mark down to −11.1 eV, and can pull its centre too, which comes out at −4.17 eV, so neither is given as a value.", "Part of Zr 4d lies far down, among the s bands, which pull its lower mark down to −7.6 eV, so that isn't given as a value."]}, "run_times": {"this_property": ["Our DFT code, r²SCAN+rVV10 single point with density of states (16 atoms, 4×4×4 k-mesh, 392-point k-mesh for the density of states): 71 s on 16 vCPUs (Intel Xeon)."]}}